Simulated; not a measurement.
{"formula": "CaMgMnCl6", "space_group": "P4_2nm", "property": "electric field gradients and quadrupole couplings", "method": {"name": "r²SCAN+U (U = 1.7 eV on Mn)", "program": "dft", "known_error": "In our tests on 74 crystals, none a known magnet or with a U, 83 quadrupole couplings lay typically 10% from the measured ones, but small ones can be far off, and in four salts with nearly degenerate d orbitals Fe's Mössbauer splittings were mostly 1.6 to 3 times too large."}, "notes": ["The gradients are for atoms at rest. Vzz is the tensor's principal value of largest size. A coupling is the size of eQVzz/h, for the isotope's tabulated quadrupole moment Q (Stone, IAEA, INDC(NDS)-0833, 2021). A site's number counts its element's sites in the structure's order.", "The gradients are those of the magnetic state, whose order, uneven filling of the orbitals or slight distortion can give a site a gradient or an asymmetry that the structure's symmetry forbids. Where it makes a site's atoms differ, the largest is given. An NQR line leaves out the hyperfine field of that order, which would split it.", "The remaining notes are on the crystal's structure and ground state.", "In our tests on five chlorides and bromides, the gap in r²SCAN with a U was up to 1.5 eV too narrow.", "r²SCAN+U can choose the wrong magnetic order, or give one to a crystal that really has none."], "caution": "Some of these results are doubtful; see the notes after them.", "values": {"sites": {"Ca": {"Vzz_1e21_V_per_m2": -0.78, "asymmetry": 0.34, "isotope": "43Ca", "quadrupole_coupling_size_MHz": 0.765, "highest_NQR_line_MHz": 0.162}, "Mg": {"Vzz_1e21_V_per_m2": 0.43, "asymmetry": 0.65, "isotope": "25Mg", "quadrupole_coupling_size_MHz": 2.05, "highest_NQR_line_MHz": 0.574}, "Mn": {"Vzz_1e21_V_per_m2": 1.06, "asymmetry": 0.84, "isotope": "55Mn", "quadrupole_coupling_size_MHz": 8.44, "highest_NQR_line_MHz": 2.29}, "Cl1": {"Vzz_1e21_V_per_m2": -7.15, "asymmetry": 0.26, "Vzz_axis": "at right angles to c", "isotope": "35Cl", "quadrupole_coupling_size_MHz": 14.1, "highest_NQR_line_MHz": 7.15}, "Cl2": {"Vzz_1e21_V_per_m2": -7.91, "asymmetry": 0.97, "isotope": "35Cl", "quadrupole_coupling_size_MHz": 15.6, "highest_NQR_line_MHz": 8.96}, "Cl3": {"Vzz_1e21_V_per_m2": -8.07, "asymmetry": 0.96, "Vzz_axis": "at right angles to c", "isotope": "35Cl", "quadrupole_coupling_size_MHz": 15.9, "highest_NQR_line_MHz": 9.1}}}, "structure": {"cell": {"a": 6.135, "c": 11.627}, "sites": [["Ca", "2a", 0, 0, 0], ["Mg", "2a", 0, 0, 0.333], ["Mn", "2a", 0, 0, 0.6676], ["Cl", "4c", 0.186, 0.186, 0.4981], ["Cl", "4c", 0.202, 0.202, 0.1783], ["Cl", "4c", 0.2058, 0.2058, 0.8239]], "relaxed_in": "r²SCAN+U (U = 1.7 eV on Mn)", "starting_structure": "a calculated one from the Alexandria database"}, "ground_state": {"method": "r²SCAN+U", "program": "dft", "energy_above_hull_meV_per_atom": 27, "magnetic_order": "antiferromagnetic"}, "notes_on_the_results": {"notes": ["By Löwdin's projections, Cl1's p orbital along the axis of Vzz holds 1.95 electrons, and the two across it 1.86 each on average; Cl2's p orbital along the axis of Vzz holds 1.95 electrons, and the two across it 1.86 each on average; Cl3's p orbital along the axis of Vzz holds 1.95 electrons, and the two across it 1.86 each on average. These counts move charge from anions to cations, so they compare only between sites with like neighbours, and to about 0.03 electron. In our tests an imbalance of under 0.2 electron followed the gradient poorly.", "Where the asymmetry is near 1, Vzz's sign and axis say little."]}, "run_times": {"this_property": ["r²SCAN+U single point with electric field gradients (36 atoms, 64 k-points, spin-polarised): 2.5 min on 16 vCPUs (Intel Xeon).", "r²SCAN+U single point (36 atoms, 64 k-points, spin-polarised): 2.3 min on 16 vCPUs (Intel Xeon).", "Together these used 76 vCPU-minutes."]}}